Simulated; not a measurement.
{"formula": "In3SnI5", "space_group": "C2/c", "property": "relaxed structure and formation energy", "method": {"name": "r²SCAN+rVV10", "program": "our DFT code"}, "notes": ["A learned potential took the relaxation's first steps, and DFT finished it. No distortion of lower symmetry was looked for, except any that an order of spins or orbitals brings, so the crystal may be unstable against one.", "The values with spin–orbit coupling rest on a further run, with no atom moved. All the others leave it out. In our tests on six compounds, our DFT code and VASP differed by 0.01 eV per atom on average in the coupling's effect on the formation energy.", "The hull is built from a list of measured and predicted phases of these elements, in the same method. Most of those were relaxed by a learned potential and then loosely by DFT, which in a few left the potential's cell as it was.", "A label such as In1 counts that element's sites, in the structure's order.", "The formation energy is relative to fcc In, grey Sn and solid I₂.", "The gap of a halide in r²SCAN+rVV10 is typically 25 to 35% too narrow, by our tests."], "values": {"formation_energy_eV_per_atom": -0.514, "energy_above_hull_meV_per_atom": 8, "cohesive_energy_eV_per_atom": 2.59, "band_gap_eV": 2.08, "gap_is_direct": false, "least_direct_gap_eV": 2.11, "density_g_per_cm3": 5.42, "volume_Å3_per_atom": 37.35, "magnetic_order": "none", "formation_energy_with_spin_orbit_eV_per_atom": -0.496, "band_gap_with_spin_orbit_eV": 1.99, "least_direct_gap_with_spin_orbit_eV": 2.01, "dimensions_of_bonding": 3, "is_polar": false, "nearest_neighbours_Å": {"Sn–I": 3.04, "In–I": 3.31}, "neighbours": {"In1 and In3": "8 I at 3.31 to 3.90 Å and 1 In at 3.40 to 3.41 Å", "In2": "8 I at 3.39 to 3.84 Å and 1 In at 3.41 Å", "In4": "8 I at 3.41 to 3.86 Å and 1 In at 3.84 Å", "Sn": "6 I at 3.04 to 3.41 Å [SnI₆ octahedron, uneven bonds, angles 80 to 114°]", "I1, I2, I3 and I5": "1 Sn at 3.04 to 3.18 Å and 5 In at 3.31 to 3.90 Å", "I4": "2 Sn at 3.27 and 3.41 Å and 4 In at 3.41 to 3.72 Å"}, "lowest_mixture_of_other_formulas": [{"formula": "InI", "space_group": "Cmcm", "share_of_atoms": 0.667, "formation_energy_eV_per_atom": -0.522, "structure_is_from": "the Materials Project"}, {"formula": "SnI2", "space_group": "P3m1", "share_of_atoms": 0.333, "formation_energy_eV_per_atom": -0.523, "structure_is_by_analogy": true}], "energy_above_that_mixture_meV_per_atom": 8}, "structure": {"cell": {"a": 12.469, "b": 12.498, "c": 17.581, "beta": 101.05}, "sites": [["In", "4e", 0, 0.0352, 0.25], ["In", "4e", 0, 0.7628, 0.25], ["In", "8f", 0.137, 0.3968, 0.2528], ["In", "8f", 0.1784, 0.3758, 0.5285], ["Sn", "8f", 0.1997, 0.1454, 0.0832], ["I", "8f", 0.0303, 0.2227, 0.3857], ["I", "8f", 0.0528, 0.4278, 0.9006], ["I", "8f", 0.1397, 0.0909, 0.6037], ["I", "8f", 0.209, 0.1089, 0.8926], ["I", "8f", 0.2438, 0.351, 0.7407]], "relaxed_in": "r²SCAN+rVV10", "before_relaxation": {"source": "a calculated one from the Materials Project", "space_group": "C2/c", "cell": {"a": 12.827, "b": 12.874, "c": 17.84, "beta": 100.61}, "sites": [["In", "4e", 0, 0.0392, 0.25], ["In", "4e", 0, 0.7556, 0.25], ["In", "8f", 0.1388, 0.3948, 0.2511], ["In", "8f", 0.1754, 0.3809, 0.5273], ["Sn", "8f", 0.2028, 0.1433, 0.0859], ["I", "8f", 0.0262, 0.2225, 0.3866], ["I", "8f", 0.0543, 0.4306, 0.8971], ["I", "8f", 0.1465, 0.0893, 0.6053], ["I", "8f", 0.2077, 0.1144, 0.8964], ["I", "8f", 0.244, 0.3518, 0.7385]]}}, "notes_on_the_results": {"notes": ["Through their 8 I, In1 and In2 each share faces with 7 In and 2 Sn, and corners with 8 In and 4 Sn. Through its 8 I, In3 shares faces with 8 In and 2 Sn, an edge with 1 In, and corners with 4 In and 3 Sn. Through its 8 I, In4 shares faces with 6 In and 1 Sn, edges with 2 In, and corners with 8 In and 6 Sn. Through its 6 I, Sn shares faces with 5 In, an edge with 1 Sn, and corners with 13 In.", "Another structure of this formula, one from the Materials Project in space group P2_1/c, is level with the crystal, and has nearly the same volume.", "The relaxed crystal is itself among the listed phases, one from the Materials Project, and the Materials Project or the COD lists a sample in its space group.", "No moments survive from a start with parallel spins.", "The band gap is indirect, from a point near k = (0.39, 0, −0.22) to a point near k = (0.33, 0.09, 0.35). At their nearest, the two edges' k-points lie 0.17 Å⁻¹ apart. The least direct gap lies at a point near k = (0.3, 0.17, −0.54). Here k is in the reciprocal axes of the conventional cell."], "on_the_method": {"known_error": "On compounds with a large volume per atom in our tests, it missed measured formation enthalpies by 0.06 eV per atom and volumes by 1.7% on average. Its competing phases and elements may have used any of our builds. Put on one zero, their energies agreed within 0.13 meV per atom in nine of ten, but about one magnetic run in fifty ended in another state."}}, "run_times": {"relaxation_and_ground_state": ["The learned potential PET-MAD, first guess at the structure, which DFT may not use (36 atoms): 19 s on 4 vCPUs (Intel Xeon).", "Our DFT code, r²SCAN+rVV10 single point, 2 runs (36 atoms, 9 k-points): 17 s and 27 s (spin-polarised) on 16 vCPUs (Intel Xeon).", "Our DFT code, r²SCAN+rVV10 relaxation, 2 runs (36 atoms): 21 s (30 k-points, 2 steps) and 36 s (9 k-points, 9 steps) on 16 vCPUs.", "Our DFT code, r²SCAN+rVV10 single point with band energies, 3 runs (36 atoms, 9 k-points): from 76 s (bands at 54 k-points) to 2.2 min (bands at 75 k-points) on 16 vCPUs (Intel Xeon), summing to 5.4 min.", "Our DFT code, r²SCAN+rVV10+SOC single point with band energies (36 atoms, 9 k-points, bands at 12 k-points): 97 s on 16 vCPUs (Intel Xeon).", "Together these used 2.3 vCPU-hours."]}}